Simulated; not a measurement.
{"formula": "CoRu3", "space_group": "P-6m2", "property": "core-level shift in X-ray photoemission", "of": {"line": "Co 2p", "reference": "CoTe₂, in space group 164"}, "method": {"name": "r²SCAN without spin–orbit coupling, with a core electron lifted to the Fermi level on one atom in a supercell of 36 atoms, and the valence electrons relaxed (ΔSCF). Our own script subtracts the reference crystal's result", "program": "VASP 6.6.1", "known_error": "Our only tests on magnets were ten lines of Fe, Co, Ni, NiO, Co₃Sn₂S₂, CuBi₂O₄ and VN (to which r²SCAN gives moments), of which divalent Cu's lay 1.5 eV below the measured one, and the others from 0.7 below to 0.4 above, while in ionic oxides without moments most lines were about 1 eV too high."}, "notes": ["A positive shift is a higher binding energy than the reference's. The initial-state part is from the level's depth in the ground state, and the screening part is positive where the hole is screened less well than in the reference. Satellites, vibrations and surfaces are left out.", "The level's depth is from the crystal's own cell, and the screening part from two runs of the supercell with the same settings, with the hole and without. There the hole's atom is a species of its own, and the others may have softer PAW files.", "The reference was calculated at its structure as relaxed in r²SCAN+rVV10.", "The remaining notes are on the crystal's structure and ground state.", "r²SCAN puts the magnetic metals Cr, Fe and Co too low in energy beside many of their compounds, so one that has been made can seem unstable, most of all where that element is among its competing phases.", "r²SCAN can give a metal moments that are too large, or that the real one lacks, and can choose the wrong order."], "caution": "Some of these results are doubtful; see the notes after them.", "structure": {"cell": {"a": 2.677, "c": 8.337}, "sites": [["Co", "1a", 0, 0, 0], ["Ru", "1b", 0, 0, 0.5], ["Ru", "2h", "1/3", "2/3", 0.2462]], "relaxed_in": "r²SCAN", "starting_structure": "an ordered model of a disordered alloy, made by putting other elements into a structure from the Materials Project or the Crystallography Open Database and relaxing it with the learned potential PET-OMat"}, "values": {"binding_energy_from_the_fermi_level_eV": 778.29, "binding_energy_shift_eV": 0.23, "initial_state_part_eV": 0.86, "screening_part_eV": -0.63, "counted_from": "the Fermi level", "reference_counted_from": "the Fermi level"}, "ground_state": {"method": "r²SCAN", "program": "our DFT code", "energy_above_hull_meV_per_atom": 108, "magnetic_order": "ferromagnetic"}, "notes_on_the_results": {"notes": ["The spins were started in the crystal's ferromagnetic order. The reference, CoTe₂, is calculated with no moments allowed, so any shift includes what the moments themselves do. The calculated moment on Co, if it is real, would split the line into a multiplet. That is left out, since the level is averaged over both spins, so a spectrum's tallest peak may lie elsewhere. The hole changes its atom's valence moment from 1.8 to 0.4 μB. A real line then has satellites, and this is the energy of its best screened part."]}, "run_times": {"this_property": ["VASP, r²SCAN ground state with its core levels, 2 runs: 1.9 min (3 atoms, 3,600 k-points) and 5.3 min (4 atoms, 5,000 k-points, spin-polarised) on 16 vCPUs (AMD EPYC).", "VASP, r²SCAN ΔSCF core-level binding energy from a ground state and a core-hole run, 2 runs: 18 min (54 atoms, 25 k-points) and 21 min (36 atoms, 4×4×4 k-mesh, spin-polarised) on 16 vCPUs (AMD EPYC).", "Together these used 12 vCPU-hours.", "Its runs, timed or not, include those on its reference."]}}